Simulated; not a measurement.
{"formula": "Ba2HBr2F", "space_group": "P-4m2", "property": "lattice thermal conductivity", "of": {"temperature_K": 600}, "method": {"name": "the phonons' Boltzmann equation with three-phonon, four-phonon and isotope scattering, and wave-like tunnelling between branches, on forces from r²SCAN+rVV10", "program": "The DFT code, phono3py 4.13 and FourPhonon 1.3, with our own scripts for the force constants", "known_error": "In our test of r²SCAN near 300 K on 7 crystals with such strongly damped phonons, it was typically a factor of 1.4 from the measured value, and mostly too low. None of those was a metal or a magnet, or held hydrogen."}, "notes": ["The crystal is taken as perfectly ordered, and any mixing of its elements on one kind of site, as in a solid solution, would usually lower the conductivity, and greatly if their masses differ widely.", "The conductivity is a mean over directions, for the perfect lattice as it is at 0 K, whether or not that survives to this temperature.", "The force constants were fitted to the forces in 156 randomly displaced supercells, with Born charges found by perturbation theory with r²SCAN.", "The strongest bonds set the cubic forces' share, which says little of a loosely held atom.", "The carriers' medians are weighted by the heat that each mode carries, and that of the free path needn't be the product of the other two. These medians follow whichever modes still carry the heat, so more scattering can raise them.", "Branches are counted from the lowest at each wavevector.", "The phonons' mesh has 2,025 wavevectors, and a listed mode's share of the heat is that of all its equivalent wavevectors together. The modes nearest Γ also stand for the longer waves that the mesh misses, so their shares, and those of the lowest frequencies, depend on the mesh. The four-phonon rates are sampled at random, so the lifetime and share of a mode that is scattered mostly that way can be far off.", "Tunnelling between branches is in the conductivity, and is left out of the shares of the heat and of the medians.", "Hydrogen's zero-point motion is large, and its effect on the force constants is left out. In our test, r²SCAN gave LiH 1.5 times its measured conductivity, and NaH 3 times a pressed pellet's.", "Wavevectors q are in the reciprocal axes of the conventional cell.", "The remaining notes are on the crystal's structure and ground state.", "The gap of a halide in r²SCAN+rVV10 is typically 25 to 35% too narrow, by our tests."], "caution": "Some of these results are doubtful; see the notes after them.", "structure": {"cell": {"a": 4.508, "c": 7.333}, "sites": [["Ba", "2g", 0, 0.5, 0.1921], ["H", "1a", 0, 0, 0], ["Br", "2g", 0, 0.5, 0.6541], ["F", "1b", 0.5, 0.5, 0]], "relaxed_in": "r²SCAN+rVV10", "starting_structure": "a calculated one from the Open Quantum Materials Database"}, "values": {"conductivity_W_per_m_K": 1.5, "conductivity_by_axis_W_per_m_K": {"a": 1.6, "b": 1.6, "c": 1.1}, "isotopically_pure_conductivity_W_per_m_K": 1.5, "conductivity_in_100_nm_grains_W_per_m_K": 1.3, "conductivity_by_axis_within_one_100_nm_grain_W_per_m_K": {"a": 1.5, "b": 1.5, "c": 1.0}, "frequency_below_which_heat_is_carried_in_100_nm_grains_cm-1": {"50%": 56, "90%": 99}, "percent_of_heat_by_the_lowest_three_branches_in_100_nm_grains": 74, "lattice_thermal_diffusivity_mm2_per_s": 0.93, "isochoric_heat_capacity_MJ_per_m3_K": 1.58, "heat_carriers": {"median_free_path_nm": 7.8, "median_speed_km_per_s": 1.7, "median_lifetime_ps": 4.6, "percent_of_heat_capacity_that_carries_half_the_heat": 3.6}, "frequency_below_which_heat_is_carried_cm-1": {"50%": 54, "90%": 97}, "percent_of_heat_by_frequency_cm-1": {"0 to 20": 11, "20 to 40": 20, "40 to 60": 29, "60 to 80": 21, "80 to 100": 11, "100 to 120": 6, "over 120": 2}, "percent_of_heat_by_branch": {"1": 25, "2": 23, "3": 29, "4": 4, "5": 5, "6": 3, "7 to 18": 11}, "modes_that_carry_the_most_heat": [{"branch": 3, "at": "q = (1/15, 0, 0)", "equivalent_wavevectors": 4, "frequency_cm-1": 18, "speed_km_per_s": 3.7, "lifetime_ps": 35, "percent_of_heat": 3.5}, {"branch": 3, "at": "q = (1/15, 0, 1/9)", "equivalent_wavevectors": 8, "frequency_cm-1": 26, "speed_km_per_s": 3.6, "lifetime_ps": 13, "percent_of_heat": 2.1}, {"branch": 3, "at": "q = (2/15, 1/15, 1/9)", "equivalent_wavevectors": 16, "frequency_cm-1": 45, "speed_km_per_s": 3.4, "lifetime_ps": 5.1, "percent_of_heat": 1.2}, {"branch": 2, "at": "q = (1/15, 1/15, 1/9)", "equivalent_wavevectors": 8, "frequency_cm-1": 18, "speed_km_per_s": 2.1, "lifetime_ps": 22, "percent_of_heat": 1.1}, {"branch": 1, "at": "q = (1/15, 0, 1/9)", "equivalent_wavevectors": 8, "frequency_cm-1": 12, "speed_km_per_s": 1.7, "lifetime_ps": 30, "percent_of_heat": 1.1}, {"branch": 3, "at": "q = (1/15, 1/15, 1/9)", "equivalent_wavevectors": 8, "frequency_cm-1": 32, "speed_km_per_s": 3.6, "lifetime_ps": 6.2, "percent_of_heat": 0.9}, {"branch": 3, "at": "q = (2/15, 0, 1/9)", "equivalent_wavevectors": 8, "frequency_cm-1": 40, "speed_km_per_s": 3.5, "lifetime_ps": 7.5, "percent_of_heat": 0.9}, {"branch": 3, "at": "q = (0, 0, 1/9)", "equivalent_wavevectors": 2, "frequency_cm-1": 16, "speed_km_per_s": 3.2, "lifetime_ps": 23, "percent_of_heat": 0.9}], "heat_capacity_weighted_anharmonic_linewidth_percent_of_frequency": 5.5, "that_linewidth_without_four_phonon_scattering_percent": 3.2, "cubic_forces_at_classical_thermal_displacements_percent_of_harmonic": 29, "four_phonon_percent_of_heat_carrying_phonons_scattering": 25, "tunnelling_percent_of_conductivity": 11}, "ground_state": {"method": "r²SCAN+rVV10", "program": "dft", "energy_above_hull_meV_per_atom": 0, "magnetic_order": "none"}, "notes_on_the_results": {"notes": ["The conductivity would be 45% higher without four-phonon scattering, and unchanged in the relaxation-time approximation.", "Our own correction for the longest sound waves, which phono3py's mesh samples poorly, gives 5% of the conductivity.", "The grains' walls are taken to scatter every phonon. The conductivity in grains includes 0.16 W/(m K) of tunnelling, which was calculated again with the walls' scattering added to the modes' widths. The values by axis within one grain include tunnelling.", "Tunnelling isn't calculated again for the mean values without four-phonon scattering and with one isotope of each element, but is held at 0.16 W/(m K).", "By the fitted force constants, the lowest optical mode at Γ is 76 cm⁻¹, moving the atoms mostly perpendicular to c, with 59% of its kinetic energy on Ba and 41% on Br; and the lowest mode of the waves that double the cell, at Z, is 35 cm⁻¹, moving the atoms mostly perpendicular to c, with 73% of its kinetic energy on Ba and 22% on Br. Under 40 cm⁻¹ the fit can be off by tens of cm⁻¹, and can hide a weak instability. A mode can be low because its atoms are heavy, so these shares needn't show which atom is held most loosely.", "At 600 K its phonons are strongly damped. Heat then also shifts their frequencies, which is left out, and can change the value by a third or more.", "A separate calculation of its harmonic spectrum, by frozen waves, found no imaginary mode at its own wavevectors."]}, "run_times": {"this_property": ["Drawing of randomly displaced supercells: 1 s on 4 vCPUs (AMD EPYC).", "r²SCAN+rVV10 single point, 160 runs: from 6 s (18 atoms, 2×2×2 k-mesh) to 30 s (30 atoms, 2×2×2 k-mesh) on 4 vCPUs (Intel Xeon), summing to 31 min.", "r²SCAN DFPT permittivity and Born charges with their ground state (6 atoms, 64 k-points, further k-points of its own for the field's response): 11 s on 4 vCPUs (Intel Xeon).", "phono3py and FourPhonon, phonon Boltzmann transport with three-phonon scattering and randomly sampled four-phonon processes, after a fit of force constants to given forces (6 atoms, 2,025 three-phonon q-points): 4.0 min on 16 vCPUs (AMD EPYC).", "Together these used 3.2 vCPU-hours."]}}